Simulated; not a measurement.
{"material": "amorphous SiO₂/largely crystalline HfO₂ with an oxide layer of 75% Be and 25% Ga", "family": "dipole layers between amorphous silica and largely crystalline hafnia", "design": {"dopant": "Ga", "codopant": "Be", "share": 75}, "added_cations_1e14_per_cm2": {"Be": 5.44, "Ga": 1.81}, "method": "Learned potentials made this structure. NEP89 quenched the two films, and PET-MAD relaxed them, and then, with every mass set to 25 u, melted the middle of the stack at 5000 K, held it at 3200 K for 4.5 ps, cooled it to 1400 K in 9 ps and then to 100 K, and relaxed it. r²SCAN at 500 eV (PAW, Γ point, dipole correction) then relaxed it for up to 12 steps, towards 0.12 eV/Å. Atoms tagged 0 stayed where the potentials put them, and those tagged 2 moved as one body. The undoped stacks' and crystalline oxides' values were calculated beforehand in the DFT code, with the same PAW files. A threshold shift is the vacuum step of a blank, which is the same stack with a layer of HfO₂, less this stack's.", "check_against_measurements": "This method missed its check: for six elements, differences between mean shifts were 0.32 V off, where 0.25 was allowed and predicting no change gives 0.44. That supports a large change's direction, and not its size. The other quantities are unchecked. No measured shift was compared for Be. No measured shift was compared for Ga.", "limits": "There is no silicon channel, gate metal or fixed charge, and the layer was put at the interface by hand. The potentials have no explicit long-range electrostatics. PET-MAD's energies favour large dipoles more than r²SCAN's do, so it probably exaggerates differences between layers. The slab's free faces can set its gap. The melt's height is fixed by an assumed volume for each oxide, which the added thickness mostly repeats.", "note": "This is one small glass. Its step scatters from glass to glass by 0.6 to 1.2 V, depending on the layer, so only the mean of many is a prediction. A state's shares are as the DFT code divides it among the atoms, and another division would give other shares.", "zero_of_the_shifts": "The blank only adds HfO₂ to HfO₂, which should shift nothing, yet its vacuum step lies 0.26 ± 0.05 V from that of the stack with no layer, for an unknown cause. So the zero of these shifts is unsure by about that much, and those from the blank were mostly more negative than the measured ones.", "threshold_shift_of_all_cells_V": {"mean": 0.144, "standard_error": 0.078, "cells": 127, "mean_from_the_stack_with_no_layer": 0.412}, "r2SCAN": {"vacuum_step_hafnia_less_silica_eV": -0.573, "slab_gap_eV": 3.938, "highest_filled_state_shares": {"O": 0.95, "Si": 0.0, "Hf": 0.04, "Be": 0.0, "Ga": 0.0}, "lowest_empty_state_shares": {"O": 0.45, "Si": 0.02, "Hf": 0.49, "Be": 0.01, "Ga": 0.03}, "threshold_shift_V": -1.351, "largest_force_left_eV_per_angstrom": 0.106, "dopants": {"Be": {"effective_coordination_number": 3.22, "oxygen_bond_angstrom": 1.581, "share_of_its_oxygens_on_Si": 0.7, "share_of_its_oxygens_on_Hf": 0.4}, "Ga": {"effective_coordination_number": 3.89, "oxygen_bond_angstrom": 1.838, "share_of_its_oxygens_on_Si": 0.14, "share_of_its_oxygens_on_Hf": 0.71}}, "Si_O_Si_bridges": 38, "oxygens_on_one_Si": 20, "O_O_bonds": 0}, "structure_from_the_learned_potentials": {"cell_angstrom": [10.5, 10.5, 28.0], "elements": "O O O O O Si O Si O O O O Si O Si O Si O Si O O O O Si O Si Si Si O Si O O O Si O Si Si O Si Si O O Si O O Si O Si O O O O O O O Si Si O O O O Si O O O O O O Si O O Si O O O O Hf O Hf Hf Hf Hf O O O O O O O Hf O O O O O O Hf O Hf Hf O O O O O O Hf O O O O Hf O Hf O O O Hf O Hf O O O O Hf O O O O O Hf Hf Hf O O Hf Hf O O Hf O Hf Hf Hf O O Be Be O Ga O O Be Ga O O O Be O Be Be", "tags": "11101000101010011001111111101001000111111101001000110011101000000100001011211122222121222121112122121111212211212121222222112212221211111211211211111111111111111", "positions_angstrom": [[4.334, 4.726, 13.133], [2.477, 7.484, 9.671], [3.909, 6.744, 11.582], [7.817, 4.798, 8.056], [0.83, 1.141, 11.975], [1.522, 1.25, 6.306], [5.402, 3.393, 7.799], [4.64, 0.647, 6.437], [1.723, 10.348, 14.128], [2.52, 8.545, 5.486], [3.62, 4.81, 9.781], [1.077, 5.396, 6.786], [4.161, 0.772, 9.379], [9.558, 6.74, 8.018], [8.636, 4.002, 6.9], [9.388, 1.746, 9.807], [9.985, 7.833, 13.085], [3.071, 0.876, 6.192], [10.462, 2.067, 8.659], [0.15, 9.13, 12.394], [6.912, 0.386, 12.293], [6.425, 6.116, 12.126], [8.479, 2.767, 12.257], [7.688, 5.044, 15.319], [2.732, 3.02, 11.806], [6.136, 1.41, 11.281], [0.516, 0.061, 13.134], [1.106, 8.886, 6.203], [7.58, 6.65, 15.209], [4.436, 5.568, 5.804], [0.708, 10.421, 5.743], [1.121, 2.825, 9.945], [4.964, 9.688, 5.803], [10.241, 6.297, 6.598], [1.336, 2.779, 5.7], [6.49, 10.473, 13.805], [2.857, 6.19, 10.517], [8.995, 4.438, 10.128], [4.033, 3.156, 12.842], [8.482, 2.954, 10.615], [0.253, 6.399, 13.107], [9.128, 4.415, 14.807], [2.011, 4.146, 6.332], [7.015, 2.324, 10.26], [1.316, 8.785, 7.83], [4.153, 4.334, 8.284], [5.278, 2.505, 12.093], [5.995, 3.208, 6.275], [0.04, 7.7, 5.82], [4.352, 5.691, 7.425], [7.972, 6.825, 10.021], [0.32, 3.756, 12.479], [7.597, 3.036, 6.169], [9.241, 5.176, 5.931], [2.946, 10.181, 9.448], [1.099, 2.672, 11.628], [4.965, 6.196, 12.676], [9.753, 3.099, 7.641], [4.254, 1.191, 16.602], [5.626, 4.54, 5.41], [3.855, 8.33, 7.724], [4.02, 8.399, 6.095], [4.667, 7.1, 5.358], [5.421, 1.825, 5.671], [1.115, 1.322, 7.851], [3.728, 2.278, 9.56], [2.792, 3.655, 7.686], [5.012, 0.698, 8.021], [2.661, 8.774, 8.747], [3.067, 4.83, 5.29], [1.529, 5.505, 10.995], [8.626, 5.834, 8.986], [3.058, 9.305, 16.312], [0.361, 4.806, 16.972], [2.217, 2.041, 22.708], [8.693, 8.692, 17.284], [4.017, 1.56, 18.538], [6.773, 3.856, 14.712], [7.467, 8.438, 22.281], [2.215, 5.852, 21.186], [0.466, 8.44, 22.284], [0.467, 3.188, 22.283], [7.467, 6.965, 20.893], [7.551, 9.363, 14.362], [0.466, 9.69, 20.699], [9.086, 3.135, 18.58], [0.467, 1.717, 20.894], [5.717, 7.293, 22.707], [0.467, 4.44, 20.701], [0.474, 5.547, 15.167], [9.214, 9.732, 22.655], [2.406, 0.493, 19.073], [4.995, 10.044, 14.134], [4.712, 6.964, 14.084], [9.215, 2.041, 22.707], [0.483, 10.045, 16.419], [3.967, 8.438, 22.285], [7.465, 1.716, 20.893], [5.257, 2.71, 15.71], [5.716, 5.852, 21.185], [3.823, 6.637, 17.186], [2.854, 3.187, 18.382], [5.828, 5.493, 19.059], [6.523, 8.03, 18.622], [2.216, 7.292, 22.71], [0.543, 1.862, 17.9], [5.715, 0.603, 21.183], [9.216, 7.291, 22.709], [5.7, 0.563, 19.119], [6.768, 1.418, 14.595], [3.964, 4.438, 20.702], [0.63, 10.241, 18.491], [7.466, 9.689, 20.698], [9.087, 10.002, 15.743], [3.964, 9.688, 20.7], [9.118, 0.364, 18.867], [2.214, 9.733, 22.658], [2.215, 0.603, 21.184], [0.466, 6.966, 20.894], [9.216, 0.604, 21.182], [5.716, 2.042, 22.708], [5.715, 4.484, 22.66], [5.188, 0.354, 10.535], [8.781, 5.856, 18.997], [7.466, 3.188, 22.284], [3.966, 1.716, 20.895], [2.182, 5.503, 19.071], [3.966, 6.965, 20.897], [7.464, 4.439, 20.7], [2.213, 4.483, 22.66], [7.328, 3.998, 18.719], [9.216, 5.852, 21.185], [7.206, 9.853, 18.498], [3.925, 2.484, 14.283], [6.38, 10.006, 16.702], [3.511, 5.891, 15.231], [3.986, 4.936, 18.392], [9.216, 4.482, 22.657], [9.678, 8.135, 14.669], [8.514, 2.435, 14.194], [5.717, 9.734, 22.657], [0.77, 3.785, 18.566], [7.785, 6.935, 17.714], [3.966, 3.188, 22.285], [1.254, 8.391, 18.444], [9.685, 0.669, 13.951], [1.804, 9.934, 15.562], [7.6, 6.816, 11.49], [8.444, 7.541, 12.63], [2.408, 7.801, 17.273], [4.37, 4.407, 16.287], [1.767, 6.987, 15.676], [7.99, 7.83, 14.201], [4.719, 9.953, 15.935], [5.665, 2.999, 17.998], [2.04, 4.685, 14.568], [8.817, 1.463, 16.284], [2.756, 3.255, 10.102], [7.453, 4.968, 16.926], [0.626, 5.227, 12.138], [9.467, 1.824, 17.766]]}, "structure_after_r2SCAN": {"cell_angstrom": [10.5, 10.5, 28.0], "elements": "O O O O O Si O Si O O O O Si O Si O Si O Si O O O O Si O Si Si Si O Si O O O Si O Si Si O Si Si O O Si O O Si O Si O O O O O O O Si Si O O O O Si O O O O O O Si O O Si O O O O Hf O Hf Hf Hf Hf O O O O O O O Hf O O O O O O Hf O Hf Hf O O O O O O Hf O O O O Hf O Hf O O O Hf O Hf O O O O Hf O O O O O Hf Hf Hf O O Hf Hf O O Hf O Hf Hf Hf O O Be Be O Ga O O Be Ga O O O Be O Be Be", "tags": "11101000101010011001111111101001000111111101001000110011101000000100001011211122222121222121112122121111212211212121222222112212221211111211211211111111111111111", "positions_angstrom": [[4.3, 4.76, 13.076], [2.471, 7.488, 9.675], [4.047, 6.796, 11.501], [7.817, 4.798, 8.056], [0.838, 1.16, 11.933], [1.522, 1.25, 6.306], [5.402, 3.393, 7.799], [4.64, 0.647, 6.437], [1.721, 10.387, 14.104], [2.52, 8.545, 5.486], [3.637, 4.813, 9.776], [1.077, 5.396, 6.786], [4.165, 0.78, 9.382], [9.558, 6.74, 8.018], [8.636, 4.002, 6.9], [9.391, 1.75, 9.806], [9.986, 7.878, 13.058], [3.071, 0.876, 6.192], [10.462, 2.067, 8.659], [0.153, 9.169, 12.364], [6.929, 0.439, 12.286], [6.492, 6.06, 12.175], [8.49, 2.796, 12.238], [7.687, 5.104, 15.302], [2.737, 3.017, 11.799], [6.148, 1.447, 11.269], [0.517, 0.098, 13.105], [1.106, 8.886, 6.203], [7.606, 6.714, 15.184], [4.436, 5.568, 5.804], [0.708, 10.421, 5.743], [1.121, 2.861, 9.936], [4.964, 9.688, 5.803], [10.241, 6.297, 6.598], [1.336, 2.779, 5.7], [6.498, 10.532, 13.797], [2.925, 6.212, 10.522], [9.022, 4.447, 10.104], [4.039, 3.178, 12.828], [8.491, 2.97, 10.606], [0.236, 6.438, 13.091], [9.127, 4.469, 14.801], [2.011, 4.146, 6.332], [7.02, 2.359, 10.239], [1.316, 8.785, 7.83], [4.153, 4.334, 8.284], [5.286, 2.548, 12.066], [5.995, 3.208, 6.275], [0.04, 7.7, 5.82], [4.352, 5.691, 7.425], [7.952, 6.814, 10.019], [0.329, 3.778, 12.486], [7.597, 3.036, 6.169], [9.241, 5.176, 5.931], [2.956, 10.182, 9.441], [1.099, 2.698, 11.622], [5.009, 6.2, 12.662], [9.753, 3.099, 7.641], [4.225, 1.259, 16.596], [5.626, 4.54, 5.41], [3.855, 8.33, 7.724], [4.02, 8.399, 6.095], [4.667, 7.1, 5.358], [5.421, 1.825, 5.671], [1.115, 1.322, 7.851], [3.72, 2.284, 9.544], [2.792, 3.655, 7.686], [5.012, 0.698, 8.021], [2.661, 8.774, 8.747], [3.067, 4.83, 5.29], [1.638, 5.516, 11.082], [8.626, 5.834, 8.986], [3.052, 9.366, 16.282], [0.384, 4.854, 16.958], [2.194, 2.118, 22.7], [8.693, 8.772, 17.264], [3.992, 1.616, 18.535], [6.764, 3.917, 14.704], [7.444, 8.515, 22.273], [2.192, 5.929, 21.178], [0.443, 8.516, 22.276], [0.444, 3.265, 22.275], [7.444, 7.042, 20.885], [7.55, 9.42, 14.361], [0.443, 9.767, 20.691], [9.075, 3.224, 18.557], [0.444, 1.794, 20.885], [5.695, 7.37, 22.699], [0.444, 4.517, 20.693], [0.469, 5.613, 15.165], [9.191, 9.809, 22.646], [2.387, 0.56, 19.065], [4.997, 10.11, 14.107], [4.735, 6.975, 14.063], [9.192, 2.118, 22.699], [0.491, 10.113, 16.399], [3.944, 8.515, 22.276], [7.442, 1.792, 20.885], [5.263, 2.765, 15.731], [5.693, 5.929, 21.177], [3.813, 6.692, 17.161], [2.84, 3.251, 18.382], [5.808, 5.558, 19.042], [6.544, 8.097, 18.606], [2.193, 7.368, 22.701], [0.53, 1.927, 17.899], [5.692, 0.68, 21.175], [9.193, 7.368, 22.701], [5.688, 0.642, 19.113], [6.782, 1.476, 14.584], [3.941, 4.515, 20.694], [0.614, 10.315, 18.484], [7.443, 9.766, 20.689], [9.11, 10.067, 15.727], [3.941, 9.765, 20.692], [9.091, 0.45, 18.838], [2.191, 9.81, 22.649], [2.193, 0.68, 21.176], [0.444, 7.043, 20.886], [9.193, 0.68, 21.174], [5.693, 2.119, 22.7], [5.693, 4.561, 22.651], [5.2, 0.379, 10.535], [8.767, 5.944, 18.981], [7.443, 3.264, 22.276], [3.944, 1.793, 20.886], [2.164, 5.577, 19.056], [3.943, 7.041, 20.889], [7.441, 4.516, 20.692], [2.19, 4.56, 22.652], [7.31, 4.072, 18.713], [9.194, 5.929, 21.176], [7.187, 9.93, 18.488], [3.953, 2.533, 14.279], [6.355, 10.083, 16.699], [3.503, 5.94, 15.214], [3.966, 5.003, 18.383], [9.193, 4.558, 22.649], [9.685, 8.204, 14.64], [8.529, 2.49, 14.194], [5.694, 9.81, 22.648], [0.756, 3.848, 18.567], [7.792, 7.009, 17.682], [3.943, 3.264, 22.277], [1.258, 8.475, 18.419], [9.689, 0.716, 13.913], [1.805, 9.996, 15.544], [7.616, 6.818, 11.501], [8.443, 7.604, 12.604], [2.405, 7.87, 17.252], [4.35, 4.456, 16.268], [1.764, 7.052, 15.653], [8.002, 7.9, 14.183], [4.705, 10.035, 15.907], [5.66, 3.064, 17.979], [2.024, 4.753, 14.545], [8.843, 1.548, 16.243], [2.763, 3.264, 10.101], [7.454, 5.034, 16.908], [0.679, 5.248, 12.18], [9.459, 1.903, 17.749]]}, "run_times": ["melt and quench of 2 cells with the learned potential PET-MAD, 64 runs (161 atoms): 1,880 to 5,848 s each on 4 vCPUs (AMD EPYC, Intel Xeon).", "r²SCAN relaxation, 127 runs (161 atoms): 128 to 845 s each on 16 vCPUs (AMD EPYC, Intel Xeon).", "HSE06 single point, 4 runs (161 atoms): 317 to 617 s each on 16 vCPUs (AMD EPYC)."]}